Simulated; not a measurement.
{"formula": "ZnMoTeO6", "space_group": "P2_12_12", "property": "vacancy", "of": {"defect": "Zn vacancy", "charge": 0}, "method": {"name": "r²SCAN+rVV10 supercell, relaxed in a fixed cell", "program": "dft", "known_error": "In 25 pure metals the vacancy's energy was 0.3 eV from the measured one on average and up to 1.1 eV off, and five vacancies other than O's in compounds with a gap were 0.2 to 1.1 eV too low; no alloy or metallic compound was checked, and of magnetic compounds only two oxides, whose O vacancies were 0.3 and 0.9 eV too high."}, "notes": ["It is in a supercell of 72 atoms that repeats every 10.3 Å.", "In the compound the chemical potential of Zn is at most its element's, and wherever it is lower, the vacancy costs less by as much.", "Only the neutral defect was calculated, though in a crystal with a gap a charged one may cost less.", "The values leave out spin–orbit coupling.", "The remaining notes are on the crystal's structure and ground state.", "In a wide-gap oxide of Ti, V, Nb, Ta, Mo or W, the gap in r²SCAN+rVV10 is typically 0 to 15% below the measured edge of absorption, by our tests."], "caution": "Some of these results are doubtful; see the notes after them.", "structure": {"cell": {"a": 5.019, "b": 5.241, "c": 8.812}, "sites": [["Zn", "2a", 0, 0, 0.0237], ["Mo", "2b", 0, 0.5, 0.6892], ["Te", "2b", 0, 0.5, 0.2478], ["O", "4c", 0.1523, 0.2845, 0.5721], ["O", "4c", 0.2238, 0.6745, 0.1072], ["O", "4c", 0.2367, 0.1772, 0.2068]], "relaxed_in": "r²SCAN+rVV10", "starting_structure": "a measured one from the Crystallography Open Database"}, "values": {"formation_energy_with_its_atom_put_in_its_element_eV": 6.79, "the_same_with_no_atom_moved_eV": 7.61, "element_as": "hcp Zn (space group P6_3/mmc)", "change_of_net_moment_muB": 2.0}, "ground_state": {"method": "r²SCAN+rVV10", "program": "dft", "energy_above_hull_meV_per_atom": 13, "magnetic_order": "none"}, "notes_on_the_results": {"notes": ["Relaxing moves the nearest atoms: 6 O by 0.06 to 0.20 Å outwards.", "The crystal's gap in r²SCAN+rVV10 is 3.26 eV, and the vacancy leaves 2.0 empty states about 0.3 eV above the valence band. Its filled levels lie up to about 0.1 eV above the valence band.", "Many real oxides, nitrides and halides trap a hole on one or two anions beside a cation's vacancy, and a functional without exact exchange tends to spread it. So such a vacancy's empty levels may lie much deeper in the gap, and nothing here shows that it is a shallow acceptor.", "A learned potential (PET-OMat) gave DFT its first guess, and found no other low minimum by pushing the atoms around this vacancy. Four further starting structures for DFT had a new bond between two of the vacancy's anions. Those gave no clearly lower form. Also relaxed: the same site from a starting structure with bonded anions, 0.04 eV higher (its largest move is O's 2.25 Å, its shortest new contact is O–O at 1.43 Å and its highest filled level lies about 0.3 eV above the valence band); the same site from a starting structure with bonded anions, 0.24 eV higher (its largest move is O's 1.41 Å and its shortest new contact is O–O at 1.46 Å); the same site from a starting structure with bonded anions, 0.38 eV higher (its largest move is O's 0.93 Å and its shortest new contact is O–O at 1.43 Å); the same site from a starting structure with bonded anions, 0.90 eV higher."]}, "run_times": {"this_property": ["The learned potential PET-OMat, relaxations of a supercell with a vacancy (71 atoms, 1 defect position): 89 s on 16 vCPUs (AMD EPYC).", "r²SCAN+rVV10 relaxation in a fixed cell, 7 runs (9 k-points): from 30 s (72 atoms, 6 steps) to 1.7 min (71 atoms, 16 steps) on 16 vCPUs, summing to 6.9 min.", "r²SCAN+rVV10 single point, 15 runs (71 atoms): from 19 s to 1.7 min (both of those: 9 k-points, spin-polarised) on 16 vCPUs, summing to 14 min.", "r²SCAN+rVV10 single point, 2 runs (18 atoms): 8 s (36 k-points) and 9 s (64 k-points) on 4 vCPUs (AMD EPYC).", "Together these used 6.1 vCPU-hours.", "Its runs, timed or not, include those on the perfect crystal, but not any shared ones behind its element's energy."]}}